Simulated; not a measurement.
{"formula": "Li9SrCd3", "space_group": "C2/m", "property": "magnetic ground state among collinear orders", "method": {"name": "r²SCAN", "program": "dft", "known_error": "On metals with no moment on V to Ni or in an f shell in our tests, it told rightly whether a magnet has a net moment or is an antiferromagnet in 4 of 7, gave moments to 7 of 18 that have no magnetic order, and made weak magnets' moments several times too large. Its competing phases and elements may have used any of our builds. Put on one zero, their energies agreed within 0.13 meV per atom in nine of ten, but about one magnetic run in fifty ended in another state."}, "notes": ["The moments are spins alone, and a site's is that within a sphere whose radius is about 0.4 of its atom's shortest bond.", "A label such as Cd1 counts that element's sites, in the structure's order.", "The polarisation is averaged over about 0.1 eV, and is negative since it favours the spin of the negative moments.", "r²SCAN can give a metal moments that are too large, or that the real one lacks, and can choose the wrong order."], "caution": "Some of these results are doubtful; see the notes after them.", "structure": {"cell": {"a": 5.743, "b": 14.008, "c": 7.659, "beta": 111.08}, "sites": [["Li", "2a", 0, 0, 0], ["Li", "8j", 0.1176, 0.1145, 0.7279], ["Li", "8j", 0.1578, 0.322, 0.8476], ["Sr", "2d", 0, 0.5, 0.5], ["Cd", "2b", 0, 0.5, 0], ["Cd", "4f", 0.25, 0.25, 0.5]], "relaxed_in": "r²SCAN", "starting_structure": "a calculated one from the Alexandria database"}, "values": {"magnetic_order": "ferromagnetic", "kind_of_order_is_decided_in_this_method": false, "net_moment_μB_per_formula_unit": 0.02, "magnetisation_T": 0.001, "site_moments_μB": {"Cd1": 0.08}, "spin_polarisation_at_fermi_level_percent": -27, "list_of_orders": [{"order": "weak moments", "energy_meV_per_magnetic_atom": 0}, {"order": "no moments", "energy_meV_per_magnetic_atom": 50}]}, "ground_state": {"method": "r²SCAN", "program": "dft", "energy_above_hull_meV_per_atom": 11}, "notes_on_the_results": {"notes": ["By their coarse meshes of k-points, the list's energies can be several meV off.", "The magnetic order is undecided, since no order with opposed spins was tried. The values are for parallel spins.", "This is the lowest state found from two collinear starts. The list's distances and energies, per magnetic atom, are from rougher runs with fewer k-points, on the structure relaxed from parallel spins. With the two compared states relaxed and with the full k-points, the best other state, which has no moments, lies 27 meV per magnetic atom higher. The atoms that count as magnetic here are 1/3 of the Cd."]}}